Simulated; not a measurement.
{"formula": "SrYCuTe3", "space_group": "P2_1/m", "property": "band gap", "method": {"name": "HSE06, without phonons or spin–orbit coupling, but for the values that name the coupling", "program": "dft", "known_error": "In our tests on 80 compounds of Cu or Ag, HSE06 missed the measured gap by 0.35 eV on average, and was usually too narrow."}, "notes": ["The change that spin–orbit coupling makes to the gap is from HSE06 made self-consistent with it."], "caution": "The crystal's structure or ground state is in some doubt; see the notes after the results.", "structure": {"cell": {"a": 9.071, "b": 4.318, "c": 9.628, "beta": 103.74}, "sites": [["Sr", "2e", 0.1855, 0.25, 0.2452], ["Y", "2e", 0.674, 0.25, 0.1634], ["Cu", "2e", 0.0746, 0.25, 0.5771], ["Te", "2e", 0.0977, 0.25, 0.8629], ["Te", "2e", 0.5643, 0.25, 0.8312], ["Te", "2e", 0.7756, 0.25, 0.484]], "relaxed_in": "r²SCAN+rVV10", "starting_structure": "a calculated one from the Open Quantum Materials Database"}, "values": {"band_gap_eV": 1.03, "gap_type": "direct", "valence_top_at": "Γ", "conduction_bottom_at": "Γ", "least_direct_gap_eV": 1.03, "band_gap_with_spin_orbit_eV": 0.89, "least_direct_gap_with_spin_orbit_eV": 0.89}, "ground_state": {"method": "r²SCAN+rVV10", "program": "dft", "energy_above_hull_meV_per_atom": 15, "band_gap_eV": 0.56, "band_gap_with_spin_orbit_eV": 0.49, "magnetic_order": "none"}, "notes_on_the_results": {"notes": ["The remaining notes are on the crystal's structure and ground state.", "The crystal's relaxation moved far from the starting structure.", "The crystal lies 15 meV per atom above another structure of this formula, one from our own calculations in space group Cmcm."]}, "run_times": {"this_property": ["HSE06 single point with band energies (12 atoms, 48 k-points, bands at 3 k-points): 52 s on 16 vCPUs (Intel Xeon).", "HSE06 single point, 2 runs (12 atoms): 16 s (12 k-points) and 39 s (48 k-points) on 16 vCPUs (Intel Xeon).", "HSE06+SOC single point (12 atoms, 12 k-points): 1.9 min on 16 vCPUs (Intel Xeon).", "Together these used 59 vCPU-minutes."]}}